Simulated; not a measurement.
{"material": "amorphous P₂Ti₂O₉ on GaN", "family": "amorphous insulators on GaN and silicon carbide", "design": {"channel": "GaN", "host": "Ti", "guest": "P", "share": 0.5, "nitrogen": 0}, "what": "one periodic stack of amorphous P₂Ti₂O₉ and GaN(0001), with two interfaces", "formula": "Ga120Ti18H18N120O90P18", "method": "Quenched from the melt with the learned potential PET-MAD, and partly relaxed in r²SCAN with the channel's inner planes held. The barriers use this stack's line-up, HSE06 edges for the channel, and dielectric-dependent PBE0 edges for the vibrating glass. The channel is two mirrored halves, whose backs are capped with hydrogen and face each other across a gap.", "check_against_measurements": {"summary": "Barriers for holes were compared with 18 photoemission values from three groups, mostly of simple oxides on GaN. A change of insulator within one group's values was 0.63 eV off, against 1.03 eV for predicting no change, but among the metal oxides alone it was hardly better than predicting no change. Barriers for electrons failed the same check (1.6 eV off, no better than no change), and oxynitrides, the interface's own dipole and the other properties are unchecked.", "properties": {"barrier for holes": {"bar": "missed, with an error in a change of 0.63 eV, where 0.5 was allowed and predicting no change gives 1.03", "least_change_taken_as_resolved": "0.65 eV"}}, "failed": {"barrier for electrons": "an error in a change of 1.63 eV, against a bar of 0.50 and 1.60 for predicting no change"}}, "known_limit": "Against 12 measured cases on GaN and SiC, ten of this method's conduction edges were within about 0.8 eV, as often high as low. MgO's was about 3 eV too low, and that of an oxide of Al and Ti 1.5 eV too high. So a change in the barrier for electrons between insulators was no better than predicting none.", "caveats": ["By our own rule, a cell is partly crystallised if its cations' strongest Bragg peak is over half a perfect crystal's. Glassy ones have 0.15 to 0.4 of it, and some lie between.", "The hybrid's gaps of these glasses can miss those of real films by about 2 eV either way. Silica's is 9.9 eV against a measured 8.9 (Afanas'ev and Stesmans, 2000), and MgO's barriers on GaN are 2.3 eV for holes and 0.1 for electrons, against a measured 1.2 and 2.8 (Supardan and colleagues, 2019)."], "against_photoemission": "This very pair wasn't compared. In the check's TiO₂ on GaN, the insulator's conduction edge over the channel's valence edge is 0.53 eV above one group's measured value, and the barrier for holes is 0.34 eV above one group's measured value. This design may miss by another amount.", "quench_ps": 13.8, "partly_crystallised": false, "strongest_bragg_peak_of_the_cations": 0.209, "barriers_ev": {"electrons": 1.742, "holes": 1.149}, "r2scan_gap_at_one_k_point_ev": 2.042, "largest_force_left_ev_angstrom": 0.089, "structure_from_learned_potential": {"lattice_angstrom": [[9.567, 5.524, 0.0], [-9.567, 5.524, 0.0], [0.0, 0.0, 47.861]], "sites_fractional": [["Ga", 0.0083, 0.4992, 0.5863], ["Ga", 0.1648, 0.832, 0.5851], ["Ga", 0.0002, 0.9942, 0.5863], ["Ga", 0.1644, 0.3292, 0.5845], ["Ga", 0.3367, 0.6712, 0.5867], ["Ga", 0.3345, 0.1634, 0.5852], ["Ga", 0.497, 0.5005, 0.5869], ["Ga", 0.6661, 0.8319, 0.5853], ["Ga", 0.5006, 0.9974, 0.5828], ["Ga", 0.66, 0.327, 0.5877], ["Ga", 0.8351, 0.6658, 0.5856], ["Ga", 0.8317, 0.1649, 0.5848], ["N", 0.1693, 0.6678, 0.5727], ["N", 0.3323, 0.9966, 0.5718], ["N", 0.1666, 0.1627, 0.5732], ["N", 0.33, 0.5003, 0.5732], ["N", 0.5014, 0.8307, 0.5705], ["N", 0.4991, 0.3349, 0.573], ["N", 0.6666, 0.6642, 0.5734], ["N", 0.8353, 0.999, 0.5734], ["N", 0.6667, 0.1679, 0.5721], ["N", 0.8338, 0.4941, 0.5755], ["N", 0.9988, 0.8305, 0.5709], ["N", 0.9984, 0.3304, 0.5718], ["Ga", 0.1676, 0.6671, 0.532], ["Ga", 0.3327, 0.9991, 0.5314], ["Ga", 0.1665, 0.1657, 0.532], ["Ga", 0.3333, 0.5009, 0.5322], ["Ga", 0.4999, 0.8323, 0.531], ["Ga", 0.5002, 0.334, 0.5322], ["Ga", 0.6666, 0.6663, 0.5323], ["Ga", 0.8338, 0.9997, 0.5321], ["Ga", 0.667, 0.1676, 0.5316], ["Ga", 0.8334, 0.4987, 0.533], ["Ga", 0.9999, 0.8331, 0.5313], ["Ga", 0.9998, 0.3333, 0.5315], ["N", 0.0, 0.5, 0.5186], ["N", 0.1667, 0.8333, 0.5186], ["N", 0.0, 0.0, 0.5186], ["N", 0.1667, 0.3333, 0.5186], ["N", 0.3333, 0.6667, 0.5186], ["N", 0.3333, 0.1667, 0.5186], ["N", 0.5, 0.5, 0.5186], ["N", 0.6667, 0.8333, 0.5186], ["N", 0.5, 0.0, 0.5186], ["N", 0.6667, 0.3333, 0.5186], ["N", 0.8333, 0.6667, 0.5186], ["N", 0.8333, 0.1667, 0.5186], ["Ga", 0.0, 0.5, 0.4777], ["Ga", 0.1667, 0.8333, 0.4777], ["Ga", 0.0, 0.0, 0.4777], ["Ga", 0.1667, 0.3333, 0.4777], ["Ga", 0.3333, 0.6667, 0.4777], ["Ga", 0.3333, 0.1667, 0.4777], ["Ga", 0.5, 0.5, 0.4777], ["Ga", 0.6667, 0.8333, 0.4777], ["Ga", 0.5, 0.0, 0.4777], ["Ga", 0.6667, 0.3333, 0.4777], ["Ga", 0.8333, 0.6667, 0.4777], ["Ga", 0.8333, 0.1667, 0.4777], ["N", 0.1667, 0.6667, 0.4643], ["N", 0.3333, 1.0, 0.4643], ["N", 0.1667, 0.1667, 0.4643], ["N", 0.3333, 0.5, 0.4643], ["N", 0.5, 0.8333, 0.4643], ["N", 0.5, 0.3333, 0.4643], ["N", 0.6667, 0.6667, 0.4643], ["N", 0.8333, 1.0, 0.4643], ["N", 0.6667, 0.1667, 0.4643], ["N", 0.8333, 0.5, 0.4643], ["N", 0.0, 0.8333, 0.4643], ["N", 1.0, 0.3333, 0.4643], ["Ga", 0.1667, 0.6667, 0.4234], ["Ga", 0.3333, 1.0, 0.4234], ["Ga", 0.1667, 0.1667, 0.4234], ["Ga", 0.3333, 0.5, 0.4234], ["Ga", 0.5, 0.8333, 0.4234], ["Ga", 0.5, 0.3333, 0.4234], ["Ga", 0.6667, 0.6667, 0.4234], ["Ga", 0.8333, 1.0, 0.4234], ["Ga", 0.6667, 0.1667, 0.4234], ["Ga", 0.8333, 0.5, 0.4234], ["Ga", 0.0, 0.8333, 0.4234], ["Ga", 1.0, 0.3333, 0.4234], ["N", 0.0, 0.5, 0.4101], ["N", 0.1667, 0.8333, 0.4101], ["N", 0.0, 0.0, 0.4101], ["N", 0.1667, 0.3333, 0.4101], ["N", 0.3333, 0.6667, 0.4101], ["N", 0.3333, 0.1667, 0.4101], ["N", 0.5, 0.5, 0.4101], ["N", 0.6667, 0.8333, 0.4101], ["N", 0.5, 0.0, 0.4101], ["N", 0.6667, 0.3333, 0.4101], ["N", 0.8333, 0.6667, 0.4101], ["N", 0.8333, 0.1667, 0.4101], ["Ga", 0.0, 0.5, 0.3692], ["Ga", 0.1667, 0.8333, 0.3692], ["Ga", 0.0, 0.0, 0.3692], ["Ga", 0.1667, 0.3333, 0.3692], ["Ga", 0.3333, 0.6667, 0.3692], ["Ga", 0.3333, 0.1667, 0.3692], ["Ga", 0.5, 0.5, 0.3692], ["Ga", 0.6667, 0.8333, 0.3692], ["Ga", 0.5, 0.0, 0.3692], ["Ga", 0.6667, 0.3333, 0.3692], ["Ga", 0.8333, 0.6667, 0.3692], ["Ga", 0.8333, 0.1667, 0.3692], ["N", 0.1667, 0.6667, 0.3558], ["N", 0.3333, 1.0, 0.3558], ["N", 0.1667, 0.1667, 0.3558], ["N", 0.3333, 0.5, 0.3558], ["N", 0.5, 0.8333, 0.3558], ["N", 0.5, 0.3333, 0.3558], ["N", 0.6667, 0.6667, 0.3558], ["N", 0.8333, 1.0, 0.3558], ["N", 0.6667, 0.1667, 0.3558], ["N", 0.8333, 0.5, 0.3558], ["N", 0.0, 0.8333, 0.3558], ["N", 1.0, 0.3333, 0.3558], ["H", 0.3333, 1.0, 0.3345], ["H", 0.1667, 0.1667, 0.3345], ["H", 0.3333, 0.5, 0.3345], ["H", 0.5, 0.8333, 0.3345], ["H", 0.6667, 0.6667, 0.3345], ["H", 0.6667, 0.1667, 0.3345], ["H", 0.8333, 0.5, 0.3345], ["H", 0.0, 0.8333, 0.3345], ["H", 1.0, 0.3333, 0.3345], ["Ga", 0.0042, 0.5058, 0.9988], ["Ga", 0.17, 0.8372, 0.0017], ["Ga", 0.9988, 0.0002, 0.0011], ["Ga", 0.1703, 0.3373, 0.0008], ["Ga", 0.3357, 0.6677, 0.0011], ["Ga", 0.3355, 0.1659, 0.0001], ["Ga", 0.4995, 0.5012, 0.0019], ["Ga", 0.668, 0.8348, 0.0022], ["Ga", 0.4983, 0.0015, 0.0005], ["Ga", 0.6717, 0.3387, 0.9988], ["Ga", 0.833, 0.6645, 0.9992], ["Ga", 0.8331, 0.1654, 0.001], ["N", 0.1696, 0.6691, 0.0135], ["N", 0.3349, 0.0027, 0.0155], ["N", 0.1681, 0.1681, 0.0126], ["N", 0.3339, 0.5015, 0.0155], ["N", 0.5009, 0.8358, 0.0135], ["N", 0.5025, 0.3342, 0.0127], ["N", 0.6682, 0.667, 0.0135], ["N", 0.8345, 0.0016, 0.0156], ["N", 0.6672, 0.1695, 0.0124], ["N", 0.8382, 0.502, 0.0136], ["N", 0.9986, 0.8323, 0.0129], ["N", 0.0007, 0.336, 0.0121], ["Ga", 0.1669, 0.6667, 0.0542], ["Ga", 0.3337, 0.0005, 0.0551], ["Ga", 0.1672, 0.1669, 0.054], ["Ga", 0.3335, 0.5003, 0.0552], ["Ga", 0.4999, 0.8338, 0.0544], ["Ga", 0.5006, 0.333, 0.0539], ["Ga", 0.6674, 0.6667, 0.0544], ["Ga", 0.8337, 0.0004, 0.0552], ["Ga", 0.6665, 0.1673, 0.0537], ["Ga", 0.8342, 0.5003, 0.054], ["Ga", 0.9994, 0.8327, 0.054], ["Ga", 0.0002, 0.3342, 0.0537], ["N", 0.0, 0.5, 0.0676], ["N", 0.1667, 0.8333, 0.0676], ["N", 0.0, 0.0, 0.0676], ["N", 0.1667, 0.3333, 0.0676], ["N", 0.3333, 0.6667, 0.0676], ["N", 0.3333, 0.1667, 0.0676], ["N", 0.5, 0.5, 0.0676], ["N", 0.6667, 0.8333, 0.0676], ["N", 0.5, 0.0, 0.0676], ["N", 0.6667, 0.3333, 0.0676], ["N", 0.8333, 0.6667, 0.0676], ["N", 0.8333, 0.1667, 0.0676], ["Ga", 0.0, 0.5, 0.1085], ["Ga", 0.1667, 0.8333, 0.1085], ["Ga", 0.0, 0.0, 0.1085], ["Ga", 0.1667, 0.3333, 0.1085], ["Ga", 0.3333, 0.6667, 0.1085], ["Ga", 0.3333, 0.1667, 0.1085], ["Ga", 0.5, 0.5, 0.1085], ["Ga", 0.6667, 0.8333, 0.1085], ["Ga", 0.5, 0.0, 0.1085], ["Ga", 0.6667, 0.3333, 0.1085], ["Ga", 0.8333, 0.6667, 0.1085], ["Ga", 0.8333, 0.1667, 0.1085], ["N", 0.1667, 0.6667, 0.1219], ["N", 0.3333, 1.0, 0.1219], ["N", 0.1667, 0.1667, 0.1219], ["N", 0.3333, 0.5, 0.1219], ["N", 0.5, 0.8333, 0.1219], ["N", 0.5, 0.3333, 0.1219], ["N", 0.6667, 0.6667, 0.1219], ["N", 0.8333, 1.0, 0.1219], ["N", 0.6667, 0.1667, 0.1219], ["N", 0.8333, 0.5, 0.1219], ["N", 0.0, 0.8333, 0.1219], ["N", 1.0, 0.3333, 0.1219], ["Ga", 0.1667, 0.6667, 0.1628], ["Ga", 0.3333, 1.0, 0.1628], ["Ga", 0.1667, 0.1667, 0.1628], ["Ga", 0.3333, 0.5, 0.1628], ["Ga", 0.5, 0.8333, 0.1628], ["Ga", 0.5, 0.3333, 0.1628], ["Ga", 0.6667, 0.6667, 0.1628], ["Ga", 0.8333, 1.0, 0.1628], ["Ga", 0.6667, 0.1667, 0.1628], ["Ga", 0.8333, 0.5, 0.1628], ["Ga", 0.0, 0.8333, 0.1628], ["Ga", 1.0, 0.3333, 0.1628], ["N", 0.0, 0.5, 0.1762], ["N", 0.1667, 0.8333, 0.1762], ["N", 0.0, 0.0, 0.1762], ["N", 0.1667, 0.3333, 0.1762], ["N", 0.3333, 0.6667, 0.1762], ["N", 0.3333, 0.1667, 0.1762], ["N", 0.5, 0.5, 0.1762], ["N", 0.6667, 0.8333, 0.1762], ["N", 0.5, 0.0, 0.1762], ["N", 0.6667, 0.3333, 0.1762], ["N", 0.8333, 0.6667, 0.1762], ["N", 0.8333, 0.1667, 0.1762], ["Ga", 0.0, 0.5, 0.2171], ["Ga", 0.1667, 0.8333, 0.2171], ["Ga", 0.0, 0.0, 0.2171], ["Ga", 0.1667, 0.3333, 0.2171], ["Ga", 0.3333, 0.6667, 0.2171], ["Ga", 0.3333, 0.1667, 0.2171], ["Ga", 0.5, 0.5, 0.2171], ["Ga", 0.6667, 0.8333, 0.2171], ["Ga", 0.5, 0.0, 0.2171], ["Ga", 0.6667, 0.3333, 0.2171], ["Ga", 0.8333, 0.6667, 0.2171], ["Ga", 0.8333, 0.1667, 0.2171], ["N", 0.1667, 0.6667, 0.2304], ["N", 0.3333, 1.0, 0.2304], ["N", 0.1667, 0.1667, 0.2304], ["N", 0.3333, 0.5, 0.2304], ["N", 0.5, 0.8333, 0.2304], ["N", 0.5, 0.3333, 0.2304], ["N", 0.6667, 0.6667, 0.2304], ["N", 0.8333, 1.0, 0.2304], ["N", 0.6667, 0.1667, 0.2304], ["N", 0.8333, 0.5, 0.2304], ["N", 0.0, 0.8333, 0.2304], ["N", 1.0, 0.3333, 0.2304], ["H", 0.3333, 1.0, 0.2517], ["H", 0.1667, 0.1667, 0.2517], ["H", 0.3333, 0.5, 0.2517], ["H", 0.5, 0.8333, 0.2517], ["H", 0.6667, 0.6667, 0.2517], ["H", 0.6667, 0.1667, 0.2517], ["H", 0.8333, 0.5, 0.2517], ["H", 0.0, 0.8333, 0.2517], ["H", 1.0, 0.3333, 0.2517], ["O", 0.4615, 0.9953, 0.9628], ["O", 0.5235, 0.5876, 0.6829], ["P", 0.7458, 0.5027, 0.9422], ["O", 0.7336, 0.1916, 0.6702], ["Ti", 0.1881, 0.8684, 0.892], ["O", 0.7068, 0.3725, 0.9612], ["O", 0.4116, 0.9321, 0.7094], ["P", 0.8496, 0.1911, 0.6543], ["O", 0.1294, 0.7025, 0.9172], ["O", 0.7213, 0.4426, 0.7532], ["O", 0.059, 0.9169, 0.9036], ["O", 0.2383, 0.9342, 0.764], ["O", 0.8719, 0.5918, 0.8315], ["Ti", 0.528, 0.2624, 0.7403], ["O", 0.9297, 0.049, 0.7459], ["P", 0.7272, 0.5305, 0.7275], ["O", 0.5184, 0.1535, 0.8503], ["O", 0.9334, 0.8399, 0.8443], ["O", 0.3542, 0.8978, 0.8677], ["P", 0.9907, 0.7405, 0.8385], ["O", 0.3804, 0.7249, 0.6244], ["P", 0.3686, 0.0239, 0.8515], ["O", 0.2947, 0.181, 0.7923], ["O", 0.4517, 0.3956, 0.7539], ["O", 0.1185, 0.2181, 0.9098], ["O", 0.8636, 0.6917, 0.6236], ["O", 0.1361, 0.3075, 0.623], ["Ti", 0.5556, 0.0377, 0.6876], ["O", 0.8277, 0.1288, 0.963], ["O", 0.9309, 0.4873, 0.7844], ["O", 0.5305, 0.882, 0.6649], ["O", 0.7299, 0.892, 0.8283], ["O", 0.4709, 0.5008, 0.9638], ["O", 0.0889, 0.5104, 0.6221], ["Ti", 0.275, 0.8422, 0.7358], ["O", 0.34, 0.5042, 0.9208], ["O", 0.1834, 0.225, 0.7422], ["O", 0.3353, 0.1333, 0.962], ["O", 0.8627, 0.1172, 0.8099], ["O", 0.6062, 0.1767, 0.7208], ["Ti", 0.4077, 0.461, 0.6585], ["O", 0.7856, 0.1931, 0.7639], ["P", 0.5174, 0.8564, 0.6335], ["P", 0.031, 0.5602, 0.9294], ["O", 0.603, 0.4179, 0.7101], ["O", 0.3498, 0.6433, 0.963], ["O", 0.2067, 0.3779, 0.9629], ["P", 0.396, 0.703, 0.7585], ["O", 0.925, 0.0433, 0.87], ["Ti", 0.9317, 0.0045, 0.8337], ["O", 0.8631, 0.6005, 0.7112], ["P", 0.9989, 0.822, 0.6344], ["O", 0.9915, 0.2406, 0.7156], ["Ti", 0.4875, 0.5264, 0.7191], ["Ti", 0.9923, 0.0338, 0.9026], ["O", 0.0649, 0.7339, 0.8649], ["P", 0.1651, 0.341, 0.8325], ["O", 0.4155, 0.6369, 0.7834], ["Ti", 0.8653, 0.8515, 0.7704], ["O", 0.3482, 0.0064, 0.8188], ["O", 0.5312, 0.158, 0.7703], ["P", 0.3298, 0.9967, 0.9518], ["O", 0.8182, 0.6358, 0.9613], ["P", 0.2427, 0.2034, 0.713], ["O", 0.3194, 0.3553, 0.7011], ["Ti", 0.1763, 0.3919, 0.9011], ["O", 0.7953, 0.6732, 0.7867], ["P", 0.032, 0.2082, 0.7438], ["Ti", 0.9193, 0.3236, 0.7922], ["Ti", 0.868, 0.0344, 0.7041], ["O", 0.4393, 0.6501, 0.7315], ["Ti", 0.9727, 0.7978, 0.7053], ["O", 0.4733, 0.5103, 0.6244], ["O", 0.1949, 0.3996, 0.8631], ["O", 0.6007, 0.017, 0.8066], ["O", 0.2451, 0.4886, 0.6592], ["O", 0.0637, 0.3833, 0.8204], ["O", 0.1289, 0.8192, 0.623], ["O", 0.6438, 0.8436, 0.6234], ["O", 0.0939, 0.8012, 0.8141], ["O", 0.8316, 0.1848, 0.6229], ["O", 0.7159, 0.913, 0.7768], ["P", 0.4744, 0.2152, 0.6426], ["O", 0.3524, 0.1642, 0.7221], ["O", 0.1963, 0.8707, 0.9642], ["O", 0.9882, 0.3375, 0.6605], ["O", 0.0038, 0.9648, 0.7955], ["O", 0.1392, 0.8088, 0.7121], ["O", 0.9997, 0.8131, 0.6659], ["O", 0.4506, 0.3176, 0.6599], ["O", 0.0011, 0.9562, 0.6241], ["O", 0.0444, 0.5468, 0.961], ["O", 0.4698, 0.8675, 0.7571], ["O", 0.7528, 0.2966, 0.8132], ["O", 0.826, 0.9872, 0.9217], ["O", 0.1235, 0.0924, 0.6969], ["P", 0.1185, 0.4152, 0.6405], ["O", 0.1047, 0.183, 0.8328], ["Ti", 0.4062, 0.3619, 0.7913], ["O", 0.6123, 0.2923, 0.6258], ["O", 0.6933, 0.0094, 0.7148], ["O", 0.9618, 0.9982, 0.9632], ["O", 0.677, 0.6353, 0.7344], ["O", 0.8757, 0.5157, 0.9231], ["Ti", 0.5719, 0.1831, 0.8113], ["P", 0.3447, 0.5081, 0.953], ["P", 0.7174, 0.9819, 0.805], ["O", 0.5733, 0.3744, 0.8047], ["O", 0.3073, 0.4091, 0.8179], ["O", 0.2446, 0.6709, 0.7503], ["O", 0.6395, 0.4926, 0.9229], ["O", 0.252, 0.0402, 0.8652], ["O", 0.8784, 0.0787, 0.6654], ["O", 0.9614, 0.8307, 0.7442], ["P", 0.8246, 0.9937, 0.9534], ["O", 0.0501, 0.3024, 0.7681], ["O", 0.3226, 0.9841, 0.9204], ["O", 0.0569, 0.4506, 0.9143], ["O", 0.471, 0.1107, 0.664], ["Ti", 0.6347, 0.0645, 0.7486], ["Ti", 0.7833, 0.5107, 0.7969], ["Ti", 0.1924, 0.9798, 0.7952], ["O", 0.5213, 0.9861, 0.6204], ["O", 0.6939, 0.8633, 0.9643], ["O", 0.3484, 0.1396, 0.6228], ["O", 0.8497, 0.8699, 0.7011]]}, "structure_after_r2scan": {"lattice_angstrom": [[9.567, 5.524, 0.0], [-9.567, 5.524, 0.0], [0.0, 0.0, 47.861]], "sites_fractional": [["Ga", 0.0074, 0.4997, 0.5864], ["Ga", 0.1638, 0.8329, 0.5854], ["Ga", 0.9992, 0.995, 0.5863], ["Ga", 0.1634, 0.3299, 0.5848], ["Ga", 0.3359, 0.6722, 0.5869], ["Ga", 0.3338, 0.1649, 0.5853], ["Ga", 0.4961, 0.5018, 0.5877], ["Ga", 0.6654, 0.8332, 0.5856], ["Ga", 0.4996, 0.9981, 0.5828], ["Ga", 0.6588, 0.3279, 0.588], ["Ga", 0.8341, 0.6663, 0.5857], ["Ga", 0.8308, 0.1661, 0.5852], ["N", 0.1685, 0.6688, 0.5728], ["N", 0.3313, 0.9977, 0.5721], ["N", 0.1656, 0.1636, 0.5733], ["N", 0.3294, 0.5012, 0.5735], ["N", 0.5008, 0.8316, 0.5706], ["N", 0.4985, 0.3365, 0.5731], ["N", 0.6657, 0.6653, 0.5736], ["N", 0.8345, 0.0002, 0.5735], ["N", 0.666, 0.1688, 0.5722], ["N", 0.833, 0.4946, 0.5755], ["N", 0.9981, 0.8312, 0.5709], ["N", 0.9977, 0.3311, 0.5719], ["Ga", 0.1676, 0.6674, 0.5322], ["Ga", 0.3325, 0.9993, 0.5316], ["Ga", 0.1663, 0.1658, 0.5321], ["Ga", 0.3333, 0.5009, 0.5325], ["Ga", 0.4999, 0.8325, 0.531], ["Ga", 0.5002, 0.3344, 0.5324], ["Ga", 0.6663, 0.6663, 0.5325], ["Ga", 0.8336, 0.9999, 0.5323], ["Ga", 0.667, 0.1677, 0.5318], ["Ga", 0.8332, 0.4988, 0.5331], ["Ga", 0.9999, 0.8332, 0.5313], ["Ga", 0.9997, 0.3333, 0.5316], ["N", 0.0, 0.5, 0.5186], ["N", 0.1667, 0.8333, 0.5186], ["N", 0.0, 0.0, 0.5186], ["N", 0.1667, 0.3333, 0.5186], ["N", 0.3333, 0.6667, 0.5186], ["N", 0.3333, 0.1667, 0.5186], ["N", 0.5, 0.5, 0.5186], ["N", 0.6667, 0.8333, 0.5186], ["N", 0.5, 0.0, 0.5186], ["N", 0.6667, 0.3333, 0.5186], ["N", 0.8333, 0.6667, 0.5186], ["N", 0.8333, 0.1667, 0.5186], ["Ga", 0.0, 0.5, 0.4777], ["Ga", 0.1667, 0.8333, 0.4777], ["Ga", 0.0, 0.0, 0.4777], ["Ga", 0.1667, 0.3333, 0.4777], ["Ga", 0.3333, 0.6667, 0.4777], ["Ga", 0.3333, 0.1667, 0.4777], ["Ga", 0.5, 0.5, 0.4777], ["Ga", 0.6667, 0.8333, 0.4777], ["Ga", 0.5, 0.0, 0.4777], ["Ga", 0.6667, 0.3333, 0.4777], ["Ga", 0.8333, 0.6667, 0.4777], ["Ga", 0.8333, 0.1667, 0.4777], ["N", 0.1667, 0.6667, 0.4643], ["N", 0.3333, 1.0, 0.4643], ["N", 0.1667, 0.1667, 0.4643], ["N", 0.3333, 0.5, 0.4643], ["N", 0.5, 0.8333, 0.4643], ["N", 0.5, 0.3333, 0.4643], ["N", 0.6667, 0.6667, 0.4643], ["N", 0.8333, 1.0, 0.4643], ["N", 0.6667, 0.1667, 0.4643], ["N", 0.8333, 0.5, 0.4643], ["N", 0.0, 0.8333, 0.4643], ["N", 1.0, 0.3333, 0.4643], ["Ga", 0.1667, 0.6667, 0.4234], ["Ga", 0.3333, 1.0, 0.4234], ["Ga", 0.1667, 0.1667, 0.4234], ["Ga", 0.3333, 0.5, 0.4234], ["Ga", 0.5, 0.8333, 0.4234], ["Ga", 0.5, 0.3333, 0.4234], ["Ga", 0.6667, 0.6667, 0.4234], ["Ga", 0.8333, 1.0, 0.4234], ["Ga", 0.6667, 0.1667, 0.4234], ["Ga", 0.8333, 0.5, 0.4234], ["Ga", 0.0, 0.8333, 0.4234], ["Ga", 1.0, 0.3333, 0.4234], ["N", 0.0, 0.5, 0.4101], ["N", 0.1667, 0.8333, 0.4101], ["N", 0.0, 0.0, 0.4101], ["N", 0.1667, 0.3333, 0.4101], ["N", 0.3333, 0.6667, 0.4101], ["N", 0.3333, 0.1667, 0.4101], ["N", 0.5, 0.5, 0.4101], ["N", 0.6667, 0.8333, 0.4101], ["N", 0.5, 0.0, 0.4101], ["N", 0.6667, 0.3333, 0.4101], ["N", 0.8333, 0.6667, 0.4101], ["N", 0.8333, 0.1667, 0.4101], ["Ga", 0.0, 0.5, 0.3692], ["Ga", 0.1667, 0.8333, 0.3692], ["Ga", 0.0, 0.0, 0.3692], ["Ga", 0.1667, 0.3333, 0.3692], ["Ga", 0.3333, 0.6667, 0.3692], ["Ga", 0.3333, 0.1667, 0.3692], ["Ga", 0.5, 0.5, 0.3692], ["Ga", 0.6667, 0.8333, 0.3692], ["Ga", 0.5, 0.0, 0.3692], ["Ga", 0.6667, 0.3333, 0.3692], ["Ga", 0.8333, 0.6667, 0.3692], ["Ga", 0.8333, 0.1667, 0.3692], ["N", 0.1667, 0.6667, 0.3558], ["N", 0.3333, 1.0, 0.3558], ["N", 0.1667, 0.1667, 0.3558], ["N", 0.3333, 0.5, 0.3558], ["N", 0.5, 0.8333, 0.3558], ["N", 0.5, 0.3333, 0.3558], ["N", 0.6667, 0.6667, 0.3558], ["N", 0.8333, 1.0, 0.3558], ["N", 0.6667, 0.1667, 0.3558], ["N", 0.8333, 0.5, 0.3558], ["N", 0.0, 0.8333, 0.3558], ["N", 1.0, 0.3333, 0.3558], ["H", 0.3333, 1.0, 0.3345], ["H", 0.1667, 0.1667, 0.3345], ["H", 0.3333, 0.5, 0.3345], ["H", 0.5, 0.8333, 0.3345], ["H", 0.6667, 0.6667, 0.3345], ["H", 0.6667, 0.1667, 0.3345], ["H", 0.8333, 0.5, 0.3345], ["H", 0.0, 0.8333, 0.3345], ["H", 1.0, 0.3333, 0.3345], ["Ga", 0.0041, 0.5054, 0.9989], ["Ga", 0.1695, 0.8371, 0.0015], ["Ga", 0.9983, 0.0001, 0.0008], ["Ga", 0.1698, 0.3371, 0.0006], ["Ga", 0.3354, 0.6675, 0.0007], ["Ga", 0.3352, 0.1658, 0.9998], ["Ga", 0.4989, 0.501, 0.0016], ["Ga", 0.6677, 0.8346, 0.0021], ["Ga", 0.4976, 0.0011, 0.0002], ["Ga", 0.6715, 0.3388, 0.9987], ["Ga", 0.8325, 0.6641, 0.999], ["Ga", 0.8327, 0.1652, 0.0008], ["N", 0.1697, 0.6692, 0.0133], ["N", 0.3346, 0.0026, 0.0154], ["N", 0.1679, 0.1679, 0.0124], ["N", 0.3337, 0.5015, 0.0154], ["N", 0.5005, 0.8356, 0.0133], ["N", 0.5022, 0.3343, 0.0126], ["N", 0.6678, 0.6668, 0.0134], ["N", 0.8344, 0.0015, 0.0155], ["N", 0.6668, 0.1693, 0.0122], ["N", 0.8382, 0.5019, 0.0135], ["N", 0.9982, 0.8323, 0.0127], ["N", 0.0005, 0.3356, 0.012], ["Ga", 0.167, 0.6668, 0.0541], ["Ga", 0.3337, 0.0005, 0.055], ["Ga", 0.1672, 0.1669, 0.0538], ["Ga", 0.3334, 0.5003, 0.0551], ["Ga", 0.4997, 0.8338, 0.0542], ["Ga", 0.5004, 0.333, 0.0538], ["Ga", 0.6673, 0.6666, 0.0542], ["Ga", 0.8337, 0.0004, 0.0552], ["Ga", 0.6664, 0.1672, 0.0536], ["Ga", 0.8342, 0.5003, 0.0539], ["Ga", 0.9992, 0.8328, 0.0539], ["Ga", 0.0001, 0.3341, 0.0537], ["N", 0.0, 0.5, 0.0676], ["N", 0.1667, 0.8333, 0.0676], ["N", 0.0, 0.0, 0.0676], ["N", 0.1667, 0.3333, 0.0676], ["N", 0.3333, 0.6667, 0.0676], ["N", 0.3333, 0.1667, 0.0676], ["N", 0.5, 0.5, 0.0676], ["N", 0.6667, 0.8333, 0.0676], ["N", 0.5, 0.0, 0.0676], ["N", 0.6667, 0.3333, 0.0676], ["N", 0.8333, 0.6667, 0.0676], ["N", 0.8333, 0.1667, 0.0676], ["Ga", 0.0, 0.5, 0.1085], ["Ga", 0.1667, 0.8333, 0.1085], ["Ga", 0.0, 0.0, 0.1085], ["Ga", 0.1667, 0.3333, 0.1085], ["Ga", 0.3333, 0.6667, 0.1085], ["Ga", 0.3333, 0.1667, 0.1085], ["Ga", 0.5, 0.5, 0.1085], ["Ga", 0.6667, 0.8333, 0.1085], ["Ga", 0.5, 0.0, 0.1085], ["Ga", 0.6667, 0.3333, 0.1085], ["Ga", 0.8333, 0.6667, 0.1085], ["Ga", 0.8333, 0.1667, 0.1085], ["N", 0.1667, 0.6667, 0.1219], ["N", 0.3333, 1.0, 0.1219], ["N", 0.1667, 0.1667, 0.1219], ["N", 0.3333, 0.5, 0.1219], ["N", 0.5, 0.8333, 0.1219], ["N", 0.5, 0.3333, 0.1219], ["N", 0.6667, 0.6667, 0.1219], ["N", 0.8333, 1.0, 0.1219], ["N", 0.6667, 0.1667, 0.1219], ["N", 0.8333, 0.5, 0.1219], ["N", 0.0, 0.8333, 0.1219], ["N", 1.0, 0.3333, 0.1219], ["Ga", 0.1667, 0.6667, 0.1628], ["Ga", 0.3333, 1.0, 0.1628], ["Ga", 0.1667, 0.1667, 0.1628], ["Ga", 0.3333, 0.5, 0.1628], ["Ga", 0.5, 0.8333, 0.1628], ["Ga", 0.5, 0.3333, 0.1628], ["Ga", 0.6667, 0.6667, 0.1628], ["Ga", 0.8333, 1.0, 0.1628], ["Ga", 0.6667, 0.1667, 0.1628], ["Ga", 0.8333, 0.5, 0.1628], ["Ga", 0.0, 0.8333, 0.1628], ["Ga", 1.0, 0.3333, 0.1628], ["N", 0.0, 0.5, 0.1762], ["N", 0.1667, 0.8333, 0.1762], ["N", 0.0, 0.0, 0.1762], ["N", 0.1667, 0.3333, 0.1762], ["N", 0.3333, 0.6667, 0.1762], ["N", 0.3333, 0.1667, 0.1762], ["N", 0.5, 0.5, 0.1762], ["N", 0.6667, 0.8333, 0.1762], ["N", 0.5, 0.0, 0.1762], ["N", 0.6667, 0.3333, 0.1762], ["N", 0.8333, 0.6667, 0.1762], ["N", 0.8333, 0.1667, 0.1762], ["Ga", 0.0, 0.5, 0.2171], ["Ga", 0.1667, 0.8333, 0.2171], ["Ga", 0.0, 0.0, 0.2171], ["Ga", 0.1667, 0.3333, 0.2171], ["Ga", 0.3333, 0.6667, 0.2171], ["Ga", 0.3333, 0.1667, 0.2171], ["Ga", 0.5, 0.5, 0.2171], ["Ga", 0.6667, 0.8333, 0.2171], ["Ga", 0.5, 0.0, 0.2171], ["Ga", 0.6667, 0.3333, 0.2171], ["Ga", 0.8333, 0.6667, 0.2171], ["Ga", 0.8333, 0.1667, 0.2171], ["N", 0.1667, 0.6667, 0.2304], ["N", 0.3333, 1.0, 0.2304], ["N", 0.1667, 0.1667, 0.2304], ["N", 0.3333, 0.5, 0.2304], ["N", 0.5, 0.8333, 0.2304], ["N", 0.5, 0.3333, 0.2304], ["N", 0.6667, 0.6667, 0.2304], ["N", 0.8333, 1.0, 0.2304], ["N", 0.6667, 0.1667, 0.2304], ["N", 0.8333, 0.5, 0.2304], ["N", 0.0, 0.8333, 0.2304], ["N", 1.0, 0.3333, 0.2304], ["H", 0.3333, 1.0, 0.2517], ["H", 0.1667, 0.1667, 0.2517], ["H", 0.3333, 0.5, 0.2517], ["H", 0.5, 0.8333, 0.2517], ["H", 0.6667, 0.6667, 0.2517], ["H", 0.6667, 0.1667, 0.2517], ["H", 0.8333, 0.5, 0.2517], ["H", 0.0, 0.8333, 0.2517], ["H", 1.0, 0.3333, 0.2517], ["O", 0.4599, 0.9941, 0.9624], ["O", 0.5122, 0.5906, 0.6855], ["P", 0.7449, 0.5022, 0.9419], ["O", 0.7303, 0.1964, 0.6704], ["Ti", 0.183, 0.8633, 0.8923], ["O", 0.7033, 0.3717, 0.961], ["O", 0.4018, 0.9328, 0.7083], ["P", 0.8455, 0.1934, 0.6547], ["O", 0.1287, 0.6993, 0.9176], ["O", 0.7135, 0.4406, 0.7535], ["O", 0.0553, 0.9142, 0.9035], ["O", 0.228, 0.9341, 0.7635], ["O", 0.8618, 0.5853, 0.8329], ["Ti", 0.5222, 0.2609, 0.741], ["O", 0.921, 0.0456, 0.7463], ["P", 0.7164, 0.5299, 0.7284], ["O", 0.5068, 0.1477, 0.8502], ["O", 0.9285, 0.8358, 0.845], ["O", 0.3489, 0.8936, 0.8686], ["P", 0.9828, 0.734, 0.8394], ["O", 0.3783, 0.7267, 0.6245], ["P", 0.3596, 0.0141, 0.851], ["O", 0.2921, 0.1709, 0.7948], ["O", 0.443, 0.392, 0.7563], ["O", 0.1145, 0.2144, 0.9109], ["O", 0.862, 0.6916, 0.6236], ["O", 0.1334, 0.3083, 0.6232], ["Ti", 0.55, 0.0394, 0.6878], ["O", 0.8257, 0.1273, 0.9628], ["O", 0.9226, 0.482, 0.7852], ["O", 0.5271, 0.8843, 0.665], ["O", 0.725, 0.8856, 0.8281], ["O", 0.4695, 0.4996, 0.9635], ["O", 0.0872, 0.5107, 0.6222], ["Ti", 0.2661, 0.8435, 0.7352], ["O", 0.3377, 0.5019, 0.9204], ["O", 0.175, 0.217, 0.7432], ["O", 0.3351, 0.1333, 0.9618], ["O", 0.857, 0.1109, 0.8098], ["O", 0.5998, 0.1765, 0.7211], ["Ti", 0.4076, 0.467, 0.6597], ["O", 0.7808, 0.1923, 0.7643], ["P", 0.5147, 0.859, 0.6336], ["P", 0.0294, 0.5566, 0.9295], ["O", 0.5895, 0.4181, 0.7115], ["O", 0.3484, 0.6417, 0.9626], ["O", 0.2055, 0.3765, 0.9626], ["P", 0.3846, 0.7113, 0.7621], ["O", 0.9204, 0.0445, 0.8698], ["Ti", 0.9267, 0.9999, 0.8337], ["O", 0.8487, 0.5977, 0.711], ["P", 0.9957, 0.8227, 0.6346], ["O", 0.9868, 0.2391, 0.7164], ["Ti", 0.4749, 0.5243, 0.7218], ["Ti", 0.9878, 0.0309, 0.9022], ["O", 0.0581, 0.7271, 0.8656], ["P", 0.1597, 0.3373, 0.8325], ["O", 0.4025, 0.666, 0.7896], ["Ti", 0.857, 0.8456, 0.7709], ["O", 0.3417, 0.9893, 0.8186], ["O", 0.5264, 0.1569, 0.7709], ["P", 0.3285, 0.9963, 0.9516], ["O", 0.8172, 0.6349, 0.9611], ["P", 0.2367, 0.2013, 0.7139], ["O", 0.3129, 0.3548, 0.7029], ["Ti", 0.1732, 0.3872, 0.9011], ["O", 0.7904, 0.6692, 0.7874], ["P", 0.0253, 0.2042, 0.7445], ["Ti", 0.9131, 0.3191, 0.7931], ["Ti", 0.8588, 0.0339, 0.7047], ["O", 0.4261, 0.6403, 0.7378], ["Ti", 0.9626, 0.7949, 0.7056], ["O", 0.4733, 0.516, 0.6252], ["O", 0.194, 0.3936, 0.8632], ["O", 0.5956, 0.0117, 0.8068], ["O", 0.2418, 0.4887, 0.6597], ["O", 0.0567, 0.3797, 0.8214], ["O", 0.1269, 0.8221, 0.6233], ["O", 0.6419, 0.8479, 0.6235], ["O", 0.083, 0.7896, 0.8144], ["O", 0.828, 0.1878, 0.6231], ["O", 0.708, 0.907, 0.7768], ["P", 0.4715, 0.2204, 0.643], ["O", 0.3468, 0.1622, 0.7229], ["O", 0.1948, 0.8704, 0.9639], ["O", 0.9854, 0.3387, 0.6607], ["O", 0.9985, 0.9592, 0.7957], ["O", 0.1281, 0.8027, 0.7117], ["O", 0.9932, 0.8131, 0.666], ["O", 0.4494, 0.3226, 0.6609], ["O", 0.9968, 0.9562, 0.6241], ["O", 0.0429, 0.5421, 0.9609], ["O", 0.4624, 0.8737, 0.7561], ["O", 0.7485, 0.2885, 0.8146], ["O", 0.8223, 0.9853, 0.9215], ["O", 0.1206, 0.0926, 0.6969], ["P", 0.116, 0.4156, 0.6409], ["O", 0.0998, 0.1796, 0.8321], ["Ti", 0.4013, 0.3511, 0.7933], ["O", 0.6087, 0.2972, 0.6259], ["O", 0.6843, 0.0092, 0.7147], ["O", 0.9597, 0.9967, 0.9629], ["O", 0.6681, 0.6349, 0.7361], ["O", 0.8749, 0.5137, 0.9232], ["Ti", 0.5677, 0.1789, 0.8118], ["P", 0.3431, 0.5065, 0.9526], ["P", 0.7114, 0.9759, 0.8051], ["O", 0.5719, 0.3693, 0.8059], ["O", 0.2993, 0.4066, 0.8167], ["O", 0.235, 0.677, 0.752], ["O", 0.6411, 0.4934, 0.9222], ["O", 0.2401, 0.0297, 0.8635], ["O", 0.8724, 0.08, 0.6658], ["O", 0.9524, 0.8264, 0.7442], ["P", 0.8227, 0.9924, 0.9532], ["O", 0.0442, 0.2983, 0.7689], ["O", 0.3208, 0.9847, 0.9201], ["O", 0.0536, 0.4466, 0.9139], ["O", 0.4677, 0.1137, 0.6638], ["Ti", 0.6285, 0.0645, 0.7494], ["Ti", 0.7771, 0.5062, 0.7981], ["Ti", 0.184, 0.9695, 0.796], ["O", 0.5167, 0.9875, 0.6204], ["O", 0.6923, 0.8619, 0.9641], ["O", 0.3455, 0.1474, 0.6231], ["O", 0.8423, 0.8701, 0.7013]]}, "definitions": "The barrier for holes is the channel's valence edge less the insulator's, and that for electrons is the insulator's conduction edge less the channel's. By our own rule, the glass's valence edge passes over one filled level for every 20 anions, which in oxides usually puts it 0.2 to 0.7 eV under the highest, and with nitrogen can put it further. Its conduction edge passes over up to as many empty levels that are spread over fewer than ten atoms.", "run_times": ["r²SCAN and HSE06 on the channel's crystal (4 atoms): 11 s on 16 vCPUs (Intel Xeon).", "melt, quench and vibrations of the glass with PET-MAD, 6 runs (104 atoms): 1,196 to 1,385 s each on 4 vCPUs (Intel Xeon).", "r²SCAN relaxation of the glass in the DFT code, 6 runs (104 atoms): 151 to 1,055 s each on 16 vCPUs (AMD EPYC, Intel Xeon).", "levels of the glass in the DFT code, once with HSE06 and twice with dielectric-dependent PBE0, 6 runs (104 atoms): 420 to 605 s each on 16 vCPUs (AMD EPYC, Intel Xeon).", "melt and quench of the insulator on the channel with PET-MAD, 10 runs (294 atoms): 1,261 to 2,112 s each on 16 vCPUs (AMD EPYC).", "r²SCAN relaxation of the stack in the DFT code, 10 runs (384 atoms): 366 to 934 s each on 16 vCPUs (AMD EPYC, Intel Xeon)."]}